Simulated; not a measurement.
{"formula": "Tl2PbI4", "space_group": "C2/m", "property": "band gap", "method": {"name": "HSE06, without phonons or spin–orbit coupling, but for the values that name the coupling", "program": "dft", "known_error": "In our tests on ten halides of Tl or Pb, HSE06 without spin–orbit coupling missed the measured gap by 0.3 eV on average, either way."}, "notes": ["The change that spin–orbit coupling makes to the gap is from HSE06 made self-consistent with it.", "If this is a halide perovskite, its gap with the coupling is far too narrow: in our tests by 0.5 eV with germanium, and in static cubic cells by 1.1 to 2.1 with tin and 1.5 with lead.", "Coordinates of k are in the reciprocal axes of the conventional cell."], "caution": "The crystal's structure or ground state is in some doubt; see the notes after the results.", "structure": {"cell": {"a": 14.821, "b": 4.631, "c": 9.834, "beta": 121.97}, "sites": [["Tl", "4i", 0.3734, 0, 0.3161], ["Pb", "2a", 0, 0, 0], ["I", "4i", 0.0723, 0, 0.3686], ["I", "4i", 0.3281, 0, 0.9217]], "relaxed_in": "r²SCAN+rVV10", "starting_structure": "a calculated one from the Alexandria database"}, "values": {"band_gap_eV": 2.32, "gap_type": "direct", "valence_top_at": "zone-boundary point k = (1, 0, −0.5)", "conduction_bottom_at": "zone-boundary point k = (1, 0, −0.5)", "least_direct_gap_eV": 2.32, "band_gap_with_spin_orbit_eV": 1.77, "least_direct_gap_with_spin_orbit_eV": 1.77}, "ground_state": {"method": "r²SCAN+rVV10", "program": "dft", "energy_above_hull_meV_per_atom": 22, "band_gap_eV": 2.07, "band_gap_with_spin_orbit_eV": 1.52, "magnetic_order": "none"}, "notes_on_the_results": {"notes": ["The remaining notes are on the crystal's structure and ground state.", "The crystal's relaxation moved far from the starting structure."]}, "run_times": {"this_property": ["HSE06 single point with band energies, 2 runs (7 atoms): 14 s (24 k-points, bands at 1 k-point) and 24 s (36 k-points, bands at 5 k-points) on 16 vCPUs (Intel Xeon).", "HSE06+SOC single point with band energies (7 atoms, 24 k-points, bands at 1 k-point): 65 s on 16 vCPUs (AMD EPYC).", "Together these used 27 vCPU-minutes."]}}